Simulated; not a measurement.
{"formula": "Pd2GeSi", "space_group": "Pmn2_1", "property": "optical response and colour of a metal", "method": {"name": "r²SCAN", "program": "dft", "known_error": "In our tests on 21 metals, its reflectance near 633 nm missed the measured one by 4 percentage points in the median, but by 19 to 28 in copper, TiN and AuAl₂, and in an earlier test by 38 in VN."}, "notes": ["The spectrum is that of independent particles, without local fields or spin–orbit coupling. The free electrons' damping isn't calculated, but taken as 0.1 eV. The transitions between bands are smeared by 0.1 eV, and their lifetimes, which would smooth peaks and dips, are left out.", "A reflectance is a flat surface's at normal incidence, and the colour is that of its mirror reflection in daylight. They and ε are means over polarisations. The film is free-standing and has that mean ε, and the sunlight is AM1.5G. The sphere is far smaller than the wavelength, and a value for a range is a mean over photon energy.", "The lowest plasmon is taken as the first energy at which ε₁ rises through zero with an ε₂ under 2, or under 5 if that zero is sharp. The strongest peak of energy loss can lie far higher. Over 8 eV ε₁ often grazes zero, so the plasmon can be many eV wide, and another zero could have counted. Its energy hasn't been tested against measurement."], "values": {"unscreened_plasma_energy_of_free_electrons_eV": 5.17, "least_unscreened_plasma_energy_over_polarisations_eV": 4.74, "polarisation_of_plasmon_and_onset": "along b", "lowest_plasmon_eV": 18.19, "interband_onset_eV": null, "reflectance_percent": {"450 nm": 53, "550 nm": 52, "633 nm": 52, "650 nm": 52}, "permittivity_at_633_nm": {"ε1": 2.9, "ε2": 21}, "interband_ε2": {"0.5 eV": 51, "0.75 eV": 29, "1 eV": 23, "1.25 eV": 18, "1.5 eV": 18, "2 eV": 20, "3 eV": 14, "5 eV": 9.1}, "colour_CIELAB": {"L*": 77, "a*": 0, "b*": -1, "C*": 1}, "sunlight_absorbed_by_an_opaque_piece_percent": 43, "daylight_through_a_10_nm_film_percent": 23, "width_of_hyperbolic_range_eV": 0.0, "absorption_of_a_small_sphere_in_water_um2_per_um3": {"400 to 700 nm": 14, "700 to 1350 nm": 6.7}, "mean_interband_ε2_from_800_to_2500_nm": 25}, "structure": {"cell": {"a": 3.493, "b": 5.707, "c": 6.199}, "sites": [["Pd", "2a", 0, 0.2358, 0], ["Pd", "2a", 0, 0.7576, 0.1181], ["Ge", "2a", 0, 0.5683, 0.7357], ["Si", "2a", 0, 0.0681, 0.3858]], "relaxed_in": "r²SCAN", "starting_structure": "a calculated one from the Open Quantum Materials Database"}, "ground_state": {"method": "r²SCAN", "program": "dft", "energy_above_hull_meV_per_atom": 52, "magnetic_order": "none"}, "notes_on_the_results": {"notes": ["The free electrons' plasma energy is 5.17 eV (5.2 along a, 5.6 along b and 4.7 along c). The plasmon is given for light polarised along b, where the crystal conducts best. That polarisation's ε₁ first rises through zero at 1.43 eV, but with an ε₂ of 17 that is too damped to count as a plasmon. The lowest zero that is sharp, or has little loss, is the plasmon at 18.19 eV.", "For light polarised along b, the ε₂ of the transitions between bands is already over 1 at 0.3 eV, the lowest energy that is looked at, so no onset is given. A clear window, in which it stays under 1 just above the plasmon, is looked for only where the plasmon lies under 5 eV.", "At 633 nm, depending on the polarisation, it reflects 56% along a, 49% along b and 51% along c, a contrast of 7 points.", "The absorption of a small sphere of it in water has no strong, clear peak between 0.5 and 5 eV, but rises to 56 μm² per μm³ by 5 eV. The sphere's plasmon needs ε₁ near −3.5 and a small ε₂.", "From 3.34 eV to 4.63 eV, ε₁ is negative for one polarisation and positive for another, and that is the widest of several such stretches. But to count as hyperbolic it has to be larger in size than ε₂ in both, and no such range is 0.05 eV wide. Within that stretch it comes nearest at 3.92 eV, where ε is −2.5 + 8.8i along a, −0.48 + 9.9i along b and 3.0 + 11i along c."]}, "run_times": {"this_property": ["r²SCAN single point with independent-particle optics (8 atoms, 450 k-points, 225-point k-mesh for the optics, 114 bands, k·p interpolation between the k-points): 84 s on 4 vCPUs (Intel Xeon)."]}}